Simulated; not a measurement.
{"formula": "CaLaAgSe3", "space_group": "P2_1/m", "property": "refractive index and optical absorption", "method": {"name": "r²SCAN+rVV10 by independent particles, moved to HSE06's gap, without excitons, local fields, phonons or spin–orbit coupling", "program": "dft", "known_error": "In our tests on 54 crystals with direct gaps over 1.2 eV, it missed the refractive index measured below the gap by 3% on average, while Abbe numbers were about a quarter too high, and absorption near the edge was often only half the measured."}, "notes": ["r²SCAN+rVV10 misplaces the f levels of La, so the transitions from or to them are unreliable.", "The onsets share the error of HSE06's gap. In our tests on 80 compounds of Cu or Ag, HSE06 missed the measured gap by 0.35 eV on average, and was usually too narrow.", "Coordinates of k are in the reciprocal axes of the conventional cell.", "The remaining notes are on the crystal's structure and ground state.", "r²SCAN+rVV10 puts Cu's and Ag's filled d levels too high, so such a compound's gap is typically 0.6 to 1.1 eV too narrow, and can close."], "caution": "Some of these results are doubtful; see the notes after them.", "values": {"refractive_index_at_long_wavelengths": 2.59, "electronic_permittivity": 6.68, "refractive_index_at_589_nm": 2.86, "refractive_index_at_589_nm_by_polarisation": {"at 37° from c": 2.83, "at 26° from a": 2.87, "along b": 2.89}, "birefringence_at_long_wavelengths": 0.035, "birefringence_at_589_nm": 0.059, "abbe_number": null, "onset_of_direct_absorption_at_1_per_μm_eV": 2.35, "onset_above_band_gap_eV": 0.79, "onset_of_direct_absorption_at_10_per_μm_eV": 3.21, "direct_absorption_at_589_nm_per_μm": 0.58, "efficiency_of_an_ideal_solar_cell_0.5_μm_thick_by_direct_absorption_percent": 11.9}, "structure": {"cell": {"a": 8.486, "b": 4.165, "c": 9.228, "beta": 101.42}, "sites": [["Ag", "2e", 0.0893, 0.25, 0.0773], ["Ca", "2e", 0.1843, 0.25, 0.732], ["La", "2e", 0.6735, 0.25, 0.6779], ["Se", "2e", 0.0833, 0.25, 0.364], ["Se", "2e", 0.5839, 0.25, 0.3421], ["Se", "2e", 0.7493, 0.25, 1.0081]], "relaxed_in": "r²SCAN+rVV10", "starting_structure": "a calculated one from the Open Quantum Materials Database"}, "ground_state": {"method": "r²SCAN+rVV10", "program": "dft", "energy_above_hull_meV_per_atom": 87, "magnetic_order": "none"}, "notes_on_the_results": {"notes": ["Every transition is moved up by 0.42 eV, which makes the least direct gap 1.57 eV, as in HSE06. That is also its band gap.", "The transition across r²SCAN+rVV10's least direct gap, at the zone-boundary point k = (0, 0, 0.5), is forbidden or nearly so: its Kane energy 2|p|²/m is under 0.01 eV. The first transition at that point whose mean Kane energy is 1 eV or more lies 1.33 eV higher.", "Direct absorption that is under 1 per μm, but can still matter in a thick piece, begins at the least direct gap of 1.57 eV.", "Some polarisation reaches 1 per μm at 2.10 eV, and at 2.47 eV all of them do, a spread of 0.38 eV. The first polarisation lies perpendicular to the bc plane and the last nearly perpendicular to the ab plane, 81° apart. In between, the strongest absorption falls back to 0.96 per μm, at 2.28 eV.", "Up to 9 eV, the mean ε₂, smoothed by 0.1 eV, has peaks of 8.7 at 4.3 eV and 7.9 at 6.4 eV.", "Light of 589 nm lies above the direct gap, so the index there is the real part of a complex one, which we haven't tested and which can change fast with the wavelength. The mean index rises by 0.2585 from 656 to 486 nm, for an Abbe number of 7.2, which doesn't count, since the crystal absorbs at or near those wavelengths.", "Sunlight (AM1.5G) offers 26.6 mA/cm² above the band gap of 1.57 eV, of which a film 500 nm thick on a mirror, with no reflection at its front, absorbs 10.4. With only the radiative loss of a perfect absorber with that gap, a film's efficiency would be 11.9%.", "The remaining notes are on the crystal's structure and ground state.", "The crystal's relaxation moved far from the starting structure."]}, "run_times": {"this_property": ["HSE06 single point with band energies (12 atoms, 48 k-points, bands at 2 k-points): 36 s on 16 vCPUs (AMD EPYC).", "r²SCAN+rVV10 single point with independent-particle optics (12 atoms, 60 k-points, 30-point k-mesh for the optics, 180 bands, k·p interpolation between the k-points): 1.9 min on 4 vCPUs (AMD EPYC).", "r²SCAN+rVV10 single point with independent-particle optics (12 atoms, 60 k-points, 1 k-point for the optics, 53 empty bands): 45 s on 4 vCPUs (AMD EPYC).", "Together these used 20 vCPU-minutes."]}}